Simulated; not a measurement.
{"formula": "Ni3Ir2Cu", "space_group": "Fddd", "property": "Mössbauer parameters", "of": {"nucleus": "193Ir"}, "method": {"name": "r²SCAN", "program": "dft", "known_error": "These runs use the DFT code's usual PAW data, as the ground state did."}, "notes": ["The hyperfine field rests on the calculated magnetic order, leaves out its orbital and dipolar parts, which can be as large, and isn't given as a value. It has hardly been tested at this nucleus, and may be several times off.", "Spin–orbit coupling is left out, which can move the gradients at and beside Ir. In our tests it moved some heavy elements' by next to nothing, and Bi's in Bi₂Se₃ by over half.", "The gradients are those of the magnetic state, whose order, uneven filling of the orbitals or slight distortion can give a site a gradient or an asymmetry that the structure's symmetry forbids.", "Where the asymmetry is near 1, the signs and Vzz's axis say little.", "The remaining notes are on the crystal's structure and ground state.", "r²SCAN can give a metal moments that are too large, or that the real one lacks, and can choose the wrong order."], "values": {"sites": {"Ir": {"isomer_shift_mm_per_s": 0.83, "quadrupole_splitting_mm_per_s": 0.19, "Vzz_1e21_V_per_m2": 1.08, "asymmetry": 0.91, "Vzz_axis": "along c (towards a neighbouring Ni)", "contact_hyperfine_field_T": null}}}, "structure": {"origin_choice": 2, "cell": {"a": 5.138, "b": 7.356, "c": 15.329}, "sites": [["Ni", "8a", 0.125, 0.125, 0.125], ["Ni", "16g", 0.125, 0.125, 0.4573], ["Ir", "16g", 0.125, 0.125, 0.2898], ["Cu", "8b", 0.125, 0.125, 0.625]], "relaxed_in": "r²SCAN", "starting_structure": "a calculated one from the Alexandria database"}, "ground_state": {"method": "r²SCAN", "program": "dft", "energy_above_hull_meV_per_atom": 56, "magnetic_order": "ferromagnetic"}, "notes_on_the_results": {"notes": ["The parameters are for atoms at rest. Velocities are for the γ ray of 73 keV. The splitting has the sign of eQVzz, for the ground level's tabulated quadrupole moment Q of +751 mb (Stone, IAEA, INDC(NDS)-0833, 2021).", "At Ir, a coarser mesh of k-points changes the quadrupole splitting by 0.02 mm/s.", "At Ir the calculation gives a contact hyperfine field of −26.8 T, counted as positive along the crystal's net spin moment.", "By Löwdin's projections in the DFT code, Ir's d orbitals hold 8.03 electrons, and dxy + dx²−y² − (dxz + dyz)/2 − dz² is 0.00, with z along the axis of Vzz. These counts move charge from anions to cations, so they compare only between sites with like neighbours, and to about 0.03 electron. A positive imbalance makes Vzz more positive, but uneven p orbitals, which aren't counted, often outweigh it.", "The isomer shift is against Ir metal, from the density at the nucleus by a straight line that is fitted to the measured shifts of 7 sites. So few sites make the known error itself unsure, and five of them are complex ions, which we calculated in salts of our own choice."]}, "run_times": {"this_property": ["r²SCAN single point with electric field gradients (12 atoms, 1,296 k-points, spin-polarised): 2.6 min on 16 vCPUs (Intel Xeon).", "r²SCAN single point with electric field gradients on a coarser k-mesh as a check (12 atoms, 720 k-points, spin-polarised): 77 s on 16 vCPUs (Intel Xeon).", "r²SCAN single point (12 atoms, 720 k-points, spin-polarised): 2.0 min on 16 vCPUs (Intel Xeon).", "Together these used 95 vCPU-minutes."]}}